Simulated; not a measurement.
{"formula": "Sc2TaNbGe2", "space_group": "P-4m2", "property": "plasma frequency and Fermi velocity", "method": {"name": "r²SCAN", "program": "The DFT code and BoltzTraP2 26.3.1", "known_error": "In our tests on 28 metals, its plasma frequencies missed the measured ones by 13% in the median and were mostly too high, most of all in the magnets Fe and FeSn, at 1.7 and 2.6 times the measured."}, "notes": ["BoltzTraP2 interpolated the bands from 175 irreducible k-points. The sums over the Fermi surface are at 300 K, without spin–orbit coupling. The plasma frequency is Drude's, unscreened. All electrons are taken to have one mean free path λ, which isn't calculated. Correlations that make electrons heavier are left out.", "These are the figures of the magnetic order that is given, and can change much with that order.", "The remaining notes are on the crystal's structure and ground state.", "r²SCAN can give a metal moments that are too large, or that the real one lacks, and can choose the wrong order."], "values": {"plasma_frequency_eV": 3.39, "rms_fermi_velocity_1e5_m_per_s": 4.41, "resistivity_times_mean_free_path_1e-16_ohm_m2": 20.3, "lowest_plasma_frequency_eV": 2.53, "highest_plasma_frequency_eV": 3.74, "resistivity_times_mean_free_path_along_best_axis_1e-16_ohm_m2": 17.4, "resistivity_times_mean_free_path_along_worst_axis_1e-16_ohm_m2": 30.4, "spin_polarisation_of_current_percent": 28}, "structure": {"cell": {"a": 3.912, "c": 7.44}, "sites": [["Sc", "2g", 0, 0.5, 0.3524], ["Ta", "1a", 0, 0, 0], ["Nb", "1b", 0.5, 0.5, 0], ["Ge", "2g", 0, 0.5, 0.7369]], "relaxed_in": "r²SCAN", "starting_structure": "a calculated one from the Open Quantum Materials Database"}, "ground_state": {"method": "r²SCAN", "program": "dft", "energy_above_hull_meV_per_atom": 0, "magnetic_order": "ferromagnetic"}, "notes_on_the_results": {"notes": ["The plasma frequency is 3.74 eV in the ab plane and 2.53 along c, with a root mean square of 3.39.", "The resistivity times λ is 17.4 × 10⁻¹⁶ Ω m² in the ab plane and 30.4 along c, with a harmonic mean of 20.3.", "The mean plasma frequency is 2.71 eV for the majority spin and 2.03 eV for the minority spin, which add in squares. In these sums the two spins have 0.28 and 0.15 states per eV and atom, with root-mean-square velocities of 4.39 and 4.44 × 10⁵ m/s. With one relaxation time, the current's spin polarisation is 28%, in favour of the majority spin."]}, "run_times": {"this_property": ["r²SCAN single point with band energies (6 atoms, 784 k-points, bands at 75 k-points, spin-polarised): 37 s on 4 vCPUs (AMD EPYC).", "r²SCAN single point with band energies, 2 runs (6 atoms, 784 k-points, spin-polarised): 16 s (bands at 175 k-points) and 23 s (bands at 320 k-points) on 16 vCPUs (AMD EPYC).", "BoltzTraP2, band interpolation and Boltzmann transport, 2 runs (6 atoms, 9 bands): 6 s (75 irreducible k-points) and 8 s (175 irreducible k-points) on 4 vCPUs (Intel Xeon).", "Together these used 14 vCPU-minutes."]}}